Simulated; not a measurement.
{"material": "amorphous Zr₆₄Y₃₆ oxynitride with 50% N", "nominal_atomic_percent": {"N": 29.64, "O": 29.64, "Y": 14.66, "Zr": 26.06}, "how_its_cells_were_made": "The learned potential PET-MAD-S 1.6 cooled 6 melts of about 100 atoms (starting temperature 4000 to 4400 K) at 95 to 790 K/ps, with its pressure corrected to DFT's, to 45% of their starting temperature, and then to 300 K in a few ps. VASP, in r²SCAN+rVV10 without spin, then relaxed each glass's atoms and volume at 0 K. Springs kept the hot anions from pairing. So fast a quench leaves more disorder than a real glass has, and the composition may really crystallise or unmix.", "cell": "Number 2 of 6. One cell's values scatter about the glass's.", "atoms_in_the_cell": {"N": 28, "O": 29, "Y": 14, "Zr": 25}, "structure": {"method": "A learned potential's quench, last relaxed in r²SCAN+rVV10 by our DFT code.", "cubic_cell_side_angstrom": 11.25, "positions_angstrom": {"N": [[1.69, 3.75, 5.19], [2.04, 10.9, 1.42], [7.72, 4.64, 4.71], [5.45, 6.08, 1.68], [8.35, 5.01, 1.79], [3.76, 8.45, 2.23], [7.17, 9.33, 8.07], [11.15, 5.02, 8.02], [9.43, 2.22, 8.97], [4.4, 11.11, 11.08], [0.11, 4.53, 10.86], [4.31, 0.35, 3.61], [8.73, 1.51, 0.73], [1.35, 2.57, 7.8], [10.62, 10.73, 2.42], [2.47, 5.89, 8.92], [7.42, 0.72, 5.89], [4.44, 8.1, 9.54], [4.92, 0.04, 7.54], [10.99, 3.25, 2.1], [7.84, 6.6, 7.4], [0.33, 1.38, 10.8], [4.0, 4.05, 7.43], [8.94, 9.93, 0.05], [2.92, 9.31, 7.4], [2.44, 2.36, 1.6], [7.27, 7.34, 10.83], [5.98, 5.12, 9.43]], "O": [[10.14, 2.85, 5.38], [3.17, 5.02, 0.17], [6.42, 10.99, 1.92], [0.75, 8.84, 4.2], [6.2, 3.37, 0.73], [2.75, 1.11, 5.79], [5.26, 7.2, 7.02], [10.43, 5.75, 4.73], [0.13, 11.16, 6.25], [9.56, 8.52, 5.91], [10.1, 7.4, 10.03], [4.29, 3.49, 3.83], [10.15, 10.46, 8.78], [1.47, 5.28, 2.84], [5.1, 6.12, 4.55], [2.47, 0.1, 9.16], [2.33, 6.42, 6.06], [3.68, 2.52, 9.96], [5.66, 9.48, 4.81], [8.49, 4.44, 10.4], [8.22, 10.32, 3.76], [7.6, 3.56, 7.13], [0.91, 1.58, 3.86], [7.43, 7.55, 3.71], [9.93, 7.58, 2.17], [1.4, 7.5, 0.17], [0.37, 8.07, 7.88], [7.12, 2.06, 3.54], [6.78, 1.4, 9.42]], "Y": [[5.97, 5.16, 6.55], [6.21, 1.3, 0.31], [7.25, 8.32, 5.87], [3.1, 5.28, 4.27], [0.9, 8.92, 2.0], [0.93, 10.23, 8.06], [9.4, 8.48, 8.25], [3.59, 7.19, 0.28], [10.25, 10.21, 4.6], [3.54, 1.86, 7.79], [6.22, 4.08, 2.93], [9.27, 5.11, 6.69], [3.83, 10.39, 5.69], [0.37, 7.47, 5.75]], "Zr": [[6.92, 0.07, 7.75], [8.82, 6.19, 3.36], [4.17, 10.14, 9.13], [9.46, 3.55, 0.79], [9.04, 7.95, 0.34], [4.04, 10.44, 1.84], [4.03, 4.49, 9.55], [0.56, 6.3, 9.78], [9.77, 0.56, 10.25], [3.4, 7.41, 7.76], [6.47, 0.08, 4.05], [6.43, 7.43, 8.94], [0.43, 1.12, 1.86], [5.44, 7.46, 3.1], [8.63, 10.93, 1.76], [0.78, 1.78, 5.98], [8.1, 2.6, 5.23], [6.81, 5.42, 0.18], [1.88, 4.62, 7.19], [3.04, 1.94, 3.65], [2.6, 1.03, 11.04], [1.57, 4.19, 1.12], [0.09, 3.99, 3.95], [7.61, 3.23, 9.12], [11.2, 3.18, 9.22]]}}, "density": {"method": "The volume that VASP's r²SCAN+rVV10 gave after the learned potential's quench.", "known_error": "It was 4% from the measured density (root mean square) in 45 oxide glasses and dense films.", "g_per_cm3": 5.11}, "thermal_conductivity": {"method": "Calculated by the harmonic theory of Allen and Feldman, in r²SCAN+rVV10 without spin, by our plane-wave PAW DFT code. That relaxed the cell's atoms again at its volume, to 0.003 eV/Å, and found its force constants by perturbation theory, at 500 eV and Γ. They were interpolated to 4×4×4 wavevectors, with the long-ranged forces of the Born charges. A mode's diffusivity sums its couplings to the others by the heat flux, and we gave that sum's delta function a Gaussian's standard deviation of 1.1 meV, which is four spacings of the lower half of the modes. The modes have Bose–Einstein statistics, and the structure is frozen at every temperature. Anharmonicity, the long free paths of sound waves, any electrons' heat and a film's interfaces are left out.", "known_error": "It usually reads low, and it failed its check on films. For about 55 bulk oxide glasses at room temperature, it gave a median 0.8 of the measured value, and 0.65 to 1.1 for eight in ten. About a quarter of those were measured as diffusivities, which we multiplied by our own heat capacities. For 19 oxide and nitride films the median was 0.8 too, but that range was 0.5 to 1.6, and it predicted the changes between one laboratory's films no better than assuming none. In–Zn and In–Ga–Zn oxides read 0.45 to 0.75, and no oxide of Hf or Zr could be checked. Other temperatures are nearly unchecked, and the cold values can be much lower still, as Si₃N₄'s was at 100 K.", "at_300_k_w_per_m_k": 0.901, "along_x_y_and_z_at_300_k_w_per_m_k": [0.883, 0.889, 0.931], "by_temperature_w_per_m_k": {"100 K": 0.486, "150 K": 0.653, "200 K": 0.767, "250 K": 0.846, "300 K": 0.901, "400 K": 0.968, "500 K": 1.0, "600 K": 1.03}}, "dielectric_response": {"method": "Perturbation theory in r²SCAN+rVV10 by our DFT code, on a shifted 2×2×2 mesh, with the ions' part from the harmonic modes at Γ. One soft mode can dominate that part in a cell.", "known_error": "These weren't themselves checked against measurements. In 356 oxide cells both constants were a median 2% above those of a method in VASP, whose static constant erred by about 25% against measured oxides. That one was 1.6 to 1.8 times too high for five of nine films with much La or Zr, and only 0.4 to 0.6 of the four highest measured constants, those of Nb₂O₅, SrTa₂O₆, LaLuO₃ and a bismuth borate.", "electronic_dielectric_constant": 5.67, "static_dielectric_constant": 24.3, "mean_born_charges_e": {"N": -3.35, "O": -2.69, "Y": 3.89, "Zr": 4.7}}, "notes_on_the_results": {"remarks": ["4 of the 6 melts showed Bragg peaks at first, and ended amorphous only when cooled again, faster."]}, "run_times": ["r²SCAN+rVV10 relaxation, perturbation theory with a field and Allen–Feldman sums in our DFT code (96 atoms): 594 s on 16 vCPUs (AMD EPYC)."]}